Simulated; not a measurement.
{"formula": "MnHP2O7", "space_group": "P2_1/c", "property": "surface energy and band edges", "of": {"face": "(0 1 1)", "termination": "O, with H (out of HP) at 0.65 Å, O at 1.16 Å, P (out of HP) at 1.50 Å, O at 1.70 Å, O at 2.01 Å and O at 2.26 Å beneath it as cut"}, "method": {"name": "r²SCAN+U (U = 1.7 eV on Mn) on a slab", "program": "dft"}, "notes": ["The cut isn't flat, but goes round some atoms.", "In the slab, the orbitals that have a U started from the crystal's own filling. The free atoms were slightly shaken. The outer ions' other fillings weren't searched, and one may lie lower.", "The slab is bare and stoichiometric. A learned potential (PET-OMat) chose its cut and starting positions, from which r²SCAN+U relaxed it.", "The remaining notes are on the crystal's structure and ground state.", "In our tests on oxides, the gap in r²SCAN with a U missed measured ones by 0.5 eV on average, and was about as often too wide as too narrow.", "r²SCAN+U can choose the wrong magnetic order, or give one to a crystal that really has none."], "values": {"surface_energy_J_per_m2": null, "ionisation_energy_eV": null, "electron_affinity_eV": null}, "structure": {"cell": {"a": 4.943, "b": 12.65, "c": 8.598, "beta": 113.48}, "sites": [["Mn", "4e", 0.133, 0.1265, 0.0059], ["H", "4e", 0.4835, 0.1708, 0.609], ["P", "4e", 0.1777, 0.6762, 0.2415], ["P", "4e", 0.4024, 0.0377, 0.7516], ["O", "4e", 0.0762, 0.1499, 0.2084], ["O", "4e", 0.0915, 0.7486, 0.5929], ["O", "4e", 0.1904, 0.0999, 0.8035], ["O", "4e", 0.254, 0.5694, 0.1652], ["O", "4e", 0.3065, 0.5123, 0.5974], ["O", "4e", 0.4534, 0.0916, 0.6063], ["O", "4e", 0.4586, 0.709, 0.388]], "relaxed_in": "r²SCAN+U (U = 1.7 eV on Mn)", "starting_structure": "a measured one from the Crystallography Open Database", "slab": {"atoms": 176, "thickness_A": 13.4, "surface_cell": {"a": 9.89, "b": 15.3, "gamma": 102.9}}}, "ground_state": {"method": "r²SCAN+U", "program": "dft", "energy_above_hull_meV_per_atom": 0, "magnetic_order": "antiferromagnetic"}, "notes_on_the_results": {"notes": ["The slab, or the cell that it's set against, may not have kept the crystal's state of spins and orbitals, since the slab has under a quarter of that cell's gap. More than 3.5 Å below the face, neighbouring atoms move 0.5 Å against each other as the slab relaxes, so it may no longer be a piece of this crystal. So its figures are unreliable, and none is given as a value.", "The cut breaks 2.7 Mn–O (1.89 Å) bonds per nm², besides 2.7 H···O (1.55 Å) hydrogen bonds, for the two new faces together."], "on_the_method": {"known_error": "None applies, since it gives no value."}}, "run_times": {"this_property": ["The learned potential PET-OMat, first guess at the structure, which DFT may not use (88 atoms): 26 s on 4 vCPUs (AMD EPYC).", "The learned potential PET-OMat, screening and relaxations of candidate slabs, 6 runs: from 8 s (at most 96 atoms) to 14 min (at most 200 atoms, 4 faces) on 16 vCPUs (Intel Xeon), summing to 33 min.", "r²SCAN+U relaxation in a fixed cell, 10 runs (spin-polarised): from 4.0 min (88 atoms, 24 k-points, 7 steps) to 44 min (176 atoms, 4 k-points, cell with vacuum, 35 steps) on 16 vCPUs, summing to 2.7 h.", "r²SCAN+U single point, 14 runs (spin-polarised): from 41 s (88 atoms, 18 k-points) to 19 min (264 atoms, 6 k-points, cell with vacuum) on 16 vCPUs (Intel Xeon), summing to 94 min.", "r²SCAN+U single point with band energies, 4 runs (spin-polarised): from 31 s (88 atoms, 8 k-points, bands at 1 k-point) to 32 min (264 atoms, 6 k-points, bands at 17 k-points, cell with vacuum) on 16 vCPUs (Intel Xeon), summing to 84 min.", "HSE06 single point with band energies (88 atoms, 4 k-points, bands at 1 k-point, spin-polarised): 1.7 min on 32 vCPUs (Intel Xeon).", "HSE06 single point, 3 runs (176 atoms, 2 k-points, spin-polarised, cell with vacuum): 3.5 to 4.7 h each on 32 vCPUs (Intel Xeon), summing to 12 h.", "Together these used 475 vCPU-hours.", "These runs were for 4 cuts of its faces together."]}}